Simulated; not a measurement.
{"material": "amorphous Si₀.₈Ta₀.₂O₂.₁ on InGaAs₂", "family": "amorphous insulators on silicon, germanium and other cubic channels", "design": {"channel": "InGaAs2", "host": "Si", "guest": "Ta", "share": 0.2, "nitrogen": 0}, "what": "one cell of amorphous Si₀.₈Ta₀.₂O₂.₁", "formula": "Ta8O84Si32", "method": "Quenched from the melt with the learned potential PET-MAD, which also gave the vibrations, and relaxed with its cell in r²SCAN (our DFT code). The gap with vibrations is from one snapshot, so its difference from the gap at rest is noisy. A gap is at Γ. It passes over one filled level for every 20 anions, and up to as many empty ones that are spread over fewer than ten atoms. The optical permittivity is from r²SCAN in VASP.", "check_against_measurements": {"summary": "This method failed its check, against internal photoemission from one group on 12 channels and photoemission from seven groups on silicon. Between channels, a change in the insulator's conduction edge over the channel's valence edge was 0.68 eV off (root mean square), where 0.5 was allowed and predicting no change gives 0.70. A change of insulator was 0.69 eV off for electrons, against 0.64, and 0.87 for holes, against 0.92. Without silica, both were about twice as far off as predicting no change. Against internal photoemission, the conduction edges of insulators other than silica lay 0.5 eV too low on silicon, on average, and 0.5 eV too high on germanium. Barriers for holes were 0.7 eV too high on average, and Al₂O₃'s and HfO₂'s on silicon 0.9 to 2.3 eV too high. Nine of the alloy channels weren't compared, SiGe among them. The channel's gap, which the barrier for electrons subtracts, is unchecked, as are the density, the permittivity and the bonds.", "properties": {}}, "caveats": ["By our own rule, a cell is partly crystallised if its cations' strongest Bragg peak is over half a perfect crystal's. Glassy ones have 0.15 to 0.4 of it, and some lie between.", "The hybrid's gaps of these glasses can miss those of real films by about 2 eV either way. Silica's is 9.9 eV against a measured 8.9 (Afanas'ev and Stesmans, 2000)."], "quench_ps": 13.8, "partly_crystallised": false, "density_g_cm3": 3.163, "optical_permittivity_zz": 2.42, "gap_ev": {"r2scan": 4.84, "hse06": 6.039, "dielectric_dependent_pbe0": 8.483, "dielectric_dependent_pbe0_with_vibrations": 8.444}, "cations": {"Si": {"anions_around": 4.031, "median_bond_angstrom": 1.623}, "Ta": {"anions_around": 5.125, "median_bond_angstrom": 1.93}}, "largest_force_left_ev_angstrom": 0.044, "structure_from_learned_potential": {"lattice_angstrom": [[12.418, 0.0, 0.0], [0.0, 12.418, 0.0], [0.0, 0.0, 12.418]], "sites_fractional": [["Si", 0.7767, 0.6407, 0.5331], ["Si", 0.5417, 0.7295, 0.1963], ["O", 0.4582, 0.5606, 0.6059], ["Si", 0.6989, 0.3258, 0.9286], ["O", 0.8366, 0.6476, 0.4185], ["O", 0.8136, 0.3189, 0.8739], ["O", 0.8417, 0.5407, 0.5851], ["Ta", 0.5, 0.4369, 0.9309], ["Ta", 0.7277, 0.7411, 0.7615], ["O", 0.0251, 0.5103, 0.4448], ["Si", 0.2242, 0.3878, 0.2293], ["O", 0.4553, 0.3034, 0.9769], ["Si", 0.4449, 0.1694, 0.9775], ["O", 0.6481, 0.4444, 0.964], ["O", 0.6985, 0.2553, 0.0369], ["O", 0.4114, 0.875, 0.3513], ["Si", 0.5147, 0.8152, 0.4085], ["O", 0.2946, 0.9796, 0.796], ["O", 0.1163, 0.6677, 0.9143], ["Ta", 0.9695, 0.4776, 0.1406], ["O", 0.197, 0.6256, 0.457], ["O", 0.9444, 0.4552, 0.7487], ["O", 0.8884, 0.2152, 0.697], ["O", 0.0532, 0.5904, 0.094], ["O", 0.4494, 0.6358, 0.1925], ["Ta", 0.126, 0.6801, 0.7644], ["O", 0.3773, 0.0495, 0.232], ["O", 0.006, 0.7202, 0.7047], ["Si", 0.2181, 0.7676, 0.1533], ["O", 0.307, 0.4672, 0.1629], ["O", 0.9927, 0.1584, 0.325], ["Si", 0.0268, 0.9623, 0.9056], ["Si", 0.9493, 0.5942, 0.3786], ["O", 0.1608, 0.8372, 0.4569], ["O", 0.9003, 0.1669, 0.5064], ["Si", 0.1473, 0.727, 0.3907], ["O", 0.3369, 0.3787, 0.6693], ["O", 0.7079, 0.719, 0.9184], ["Si", 0.2984, 0.1427, 0.176], ["Si", 0.1566, 0.5, 0.4476], ["O", 0.2886, 0.8766, 0.1599], ["O", 0.8171, 0.8134, 0.132], ["O", 0.4161, 0.0712, 0.6476], ["Si", 0.8631, 0.931, 0.1044], ["O", 0.7016, 0.2298, 0.6339], ["Si", 0.4443, 0.445, 0.6678], ["O", 0.5438, 0.3664, 0.6362], ["Ta", 0.2152, 0.2892, 0.6077], ["O", 0.1057, 0.7896, 0.09], ["O", 0.8038, 0.1694, 0.2083], ["O", 0.1062, 0.0487, 0.9614], ["O", 0.6055, 0.9086, 0.4323], ["O", 0.4686, 0.4822, 0.7947], ["Si", 0.9235, 0.1172, 0.2239], ["O", 0.0844, 0.414, 0.8988], ["Si", 0.8337, 0.5046, 0.7089], ["O", 0.9169, 0.5181, 0.2766], ["O", 0.5887, 0.707, 0.7059], ["O", 0.1487, 0.9465, 0.6434], ["Si", 0.5435, 0.6577, 0.5891], ["Si", 0.3689, 0.0998, 0.5281], ["Si", 0.3448, 0.0945, 0.7563], ["O", 0.1132, 0.8792, 0.8493], ["Si", 0.8729, 0.2125, 0.8239], ["O", 0.4224, 0.1325, 0.8559], ["Ta", 0.7797, 0.6889, 0.0477], ["Si", 0.0454, 0.6971, 0.0176], ["O", 0.7566, 0.0053, 0.0682], ["O", 0.6425, 0.6909, 0.1257], ["O", 0.4942, 0.8521, 0.1659], ["O", 0.6482, 0.615, 0.5228], ["O", 0.7814, 0.7438, 0.6146], ["O", 0.2791, 0.2645, 0.2271], ["O", 0.1008, 0.4013, 0.1856], ["O", 0.2092, 0.7305, 0.2765], ["O", 0.8035, 0.61, 0.7798], ["O", 0.1047, 0.3223, 0.7113], ["O", 0.7293, 0.4282, 0.7142], ["O", 0.2413, 0.7776, 0.7282], ["O", 0.4866, 0.7534, 0.5192], ["O", 0.1359, 0.2494, 0.0229], ["Si", 0.0703, 0.4302, 0.7691], ["O", 0.5715, 0.7354, 0.3234], ["O", 0.2797, 0.0111, 0.4908], ["Ta", 0.609, 0.0561, 0.4019], ["Ta", 0.6831, 0.125, 0.1183], ["O", 0.0625, 0.0237, 0.4682], ["O", 0.2165, 0.4411, 0.3471], ["O", 0.9533, 0.9909, 0.802], ["O", 0.6131, 0.2998, 0.8279], ["O", 0.19, 0.4274, 0.5454], ["O", 0.9447, 0.929, 0.0026], ["O", 0.4757, 0.0975, 0.4502], ["O", 0.3433, 0.1529, 0.0546], ["O", 0.9855, 0.2187, 0.8876], ["O", 0.2759, 0.6701, 0.087], ["O", 0.7148, 0.1126, 0.4795], ["O", 0.5486, 0.1148, 0.0355], ["O", 0.7958, 0.1068, 0.851], ["O", 0.1802, 0.09, 0.1613], ["Si", 0.1628, 0.9553, 0.5138], ["Si", 0.3932, 0.917, 0.2265], ["O", 0.0236, 0.6997, 0.3565], ["O", 0.3227, 0.2184, 0.5168], ["O", 0.9466, 0.3592, 0.0468], ["O", 0.9072, 0.9853, 0.2153], ["Si", 0.8095, 0.1566, 0.6002], ["O", 0.7632, 0.8882, 0.7932], ["Si", 0.3601, 0.5769, 0.119], ["Si", 0.0374, 0.3116, 0.9635], ["Si", 0.0177, 0.1471, 0.4558], ["Si", 0.1036, 0.1289, 0.0633], ["O", 0.8357, 0.5521, 0.0833], ["O", 0.2541, 0.1785, 0.7207], ["O", 0.9232, 0.7167, 0.9836], ["O", 0.1435, 0.5327, 0.7333], ["O", 0.6129, 0.0894, 0.2522], ["Si", 0.2023, 0.9007, 0.7523], ["O", 0.9839, 0.1421, 0.1112], ["O", 0.4259, 0.5378, 0.0104], ["O", 0.108, 0.2242, 0.5083], ["Si", 0.8258, 0.0019, 0.7734], ["Si", 0.6499, 0.3271, 0.6986], ["O", 0.8015, 0.0337, 0.6501]]}, "structure_after_r2scan": {"lattice_angstrom": [[12.416, 0.181, -0.26], [0.181, 12.312, -0.253], [-0.26, -0.253, 12.686]], "sites_fractional": [["Si", 0.7843, 0.6188, 0.5325], ["Si", 0.5516, 0.7274, 0.1905], ["O", 0.4682, 0.5665, 0.6093], ["Si", 0.6921, 0.3214, 0.9302], ["O", 0.8394, 0.6254, 0.4209], ["O", 0.806, 0.3232, 0.8793], ["O", 0.846, 0.5162, 0.587], ["Ta", 0.4901, 0.4321, 0.9256], ["Ta", 0.7584, 0.7409, 0.7543], ["O", 0.0318, 0.5018, 0.4345], ["Si", 0.2349, 0.391, 0.2294], ["O", 0.4458, 0.2972, 0.9639], ["Si", 0.44, 0.1636, 0.9759], ["O", 0.6356, 0.4392, 0.9704], ["O", 0.6964, 0.2503, 0.0333], ["O", 0.4272, 0.8767, 0.3514], ["Si", 0.5333, 0.8119, 0.4044], ["O", 0.2873, 0.969, 0.7825], ["O", 0.1233, 0.6814, 0.925], ["Ta", 0.9765, 0.4803, 0.134], ["O", 0.197, 0.6243, 0.4582], ["O", 0.9309, 0.4281, 0.7572], ["O", 0.8765, 0.2232, 0.6939], ["O", 0.0644, 0.5897, 0.0954], ["O", 0.4646, 0.6304, 0.1835], ["Ta", 0.0799, 0.7035, 0.7849], ["O", 0.3873, 0.0506, 0.2308], ["O", 0.9401, 0.7462, 0.7687], ["Si", 0.2189, 0.7689, 0.1686], ["O", 0.3161, 0.4702, 0.1709], ["O", 0.9891, 0.1712, 0.3306], ["Si", 0.0206, 0.9675, 0.9075], ["Si", 0.952, 0.5853, 0.3725], ["O", 0.1529, 0.8365, 0.4611], ["O", 0.8978, 0.1713, 0.5095], ["Si", 0.1437, 0.7244, 0.3934], ["O", 0.3345, 0.3935, 0.6746], ["O", 0.7276, 0.7296, 0.91], ["Si", 0.3074, 0.1436, 0.1738], ["Si", 0.1633, 0.4969, 0.4448], ["O", 0.2879, 0.8771, 0.1778], ["O", 0.8232, 0.8209, 0.1293], ["O", 0.4158, 0.0599, 0.6513], ["Si", 0.8666, 0.9367, 0.1005], ["O", 0.6864, 0.2116, 0.6361], ["Si", 0.4447, 0.4541, 0.6693], ["O", 0.532, 0.3596, 0.6359], ["Ta", 0.2194, 0.2939, 0.6119], ["O", 0.1052, 0.7948, 0.1056], ["O", 0.8048, 0.1776, 0.2075], ["O", 0.1014, 0.049, 0.9696], ["O", 0.6227, 0.907, 0.4265], ["O", 0.4734, 0.49, 0.7949], ["Si", 0.9276, 0.1285, 0.2239], ["O", 0.0854, 0.4191, 0.9005], ["Si", 0.825, 0.4844, 0.7065], ["O", 0.9199, 0.5141, 0.2661], ["O", 0.6131, 0.7129, 0.6964], ["O", 0.1331, 0.9559, 0.6386], ["Si", 0.5586, 0.6566, 0.5876], ["Si", 0.3703, 0.0922, 0.5336], ["Si", 0.342, 0.0843, 0.7542], ["O", 0.1072, 0.8827, 0.846], ["Si", 0.8676, 0.2211, 0.8184], ["O", 0.4178, 0.1125, 0.8592], ["Ta", 0.7852, 0.6952, 0.0412], ["Si", 0.0525, 0.6993, 0.0291], ["O", 0.7559, 0.0097, 0.0679], ["O", 0.6494, 0.6957, 0.1155], ["O", 0.4959, 0.8491, 0.1655], ["O", 0.6555, 0.5976, 0.5213], ["O", 0.7991, 0.7269, 0.6079], ["O", 0.2938, 0.2677, 0.2255], ["O", 0.1116, 0.4035, 0.1823], ["O", 0.2076, 0.7292, 0.2858], ["O", 0.7956, 0.5916, 0.7761], ["O", 0.1166, 0.3385, 0.714], ["O", 0.7205, 0.4126, 0.7048], ["O", 0.1933, 0.7701, 0.7128], ["O", 0.5066, 0.7508, 0.5101], ["O", 0.1378, 0.2496, 0.0188], ["Si", 0.0588, 0.4359, 0.7747], ["O", 0.5864, 0.732, 0.3156], ["O", 0.2752, 0.0076, 0.4965], ["Ta", 0.6083, 0.0551, 0.4002], ["Ta", 0.6809, 0.1286, 0.1224], ["O", 0.0591, 0.0286, 0.4604], ["O", 0.2284, 0.4389, 0.3487], ["O", 0.9519, 0.9988, 0.8029], ["O", 0.6069, 0.2967, 0.8257], ["O", 0.1937, 0.4272, 0.5426], ["O", 0.9401, 0.9323, 0.997], ["O", 0.4749, 0.0854, 0.4577], ["O", 0.3435, 0.1491, 0.0534], ["O", 0.9858, 0.2248, 0.8768], ["O", 0.277, 0.6716, 0.0999], ["O", 0.7166, 0.1131, 0.476], ["O", 0.5462, 0.1152, 0.038], ["O", 0.7924, 0.1158, 0.8399], ["O", 0.1872, 0.0967, 0.1616], ["Si", 0.1565, 0.9588, 0.513], ["Si", 0.4007, 0.9165, 0.2305], ["O", 0.0199, 0.6944, 0.3569], ["O", 0.326, 0.2149, 0.527], ["O", 0.9517, 0.3612, 0.0396], ["O", 0.9194, 0.9954, 0.2065], ["Si", 0.8044, 0.1544, 0.5954], ["O", 0.7634, 0.8964, 0.7835], ["Si", 0.3642, 0.5749, 0.1204], ["Si", 0.0408, 0.3145, 0.9571], ["Si", 0.0135, 0.1544, 0.4586], ["Si", 0.1048, 0.136, 0.0682], ["O", 0.8451, 0.5562, 0.0741], ["O", 0.2572, 0.1784, 0.7207], ["O", 0.9311, 0.7178, 0.9906], ["O", 0.0917, 0.5566, 0.7409], ["O", 0.6179, 0.091, 0.2552], ["Si", 0.185, 0.9006, 0.7424], ["O", 0.9896, 0.1587, 0.1195], ["O", 0.4121, 0.5309, 0.0072], ["O", 0.1062, 0.2274, 0.5167], ["Si", 0.8246, 0.0071, 0.7657], ["Si", 0.6383, 0.3153, 0.698], ["O", 0.8103, 0.0315, 0.6422]]}, "run_times": ["r²SCAN and HSE06 on the channel's crystal in our DFT code (8 atoms): 279 s on 16 vCPUs (AMD EPYC).", "melt, quench and vibrations of the glass with PET-MAD, 6 runs (124 atoms): 1,035 to 2,204 s each on 4 vCPUs (AMD EPYC, Intel Xeon).", "r²SCAN relaxation of the glass in our DFT code, 6 runs (124 atoms): 179 to 843 s each on 16 vCPUs (AMD EPYC).", "levels of the glass in our DFT code, once with HSE06 and twice with dielectric-dependent PBE0, 6 runs (124 atoms): 319 to 1,192 s each on 16 vCPUs (AMD EPYC, Intel Xeon).", "melt and quench of the insulator on the channel with PET-MAD, 10 runs (255 atoms): 562 to 2,476 s each on 16 vCPUs (AMD EPYC, Intel Xeon).", "r²SCAN relaxation of the stack in our DFT code, 10 runs (255 atoms): 266 to 487 s each on 16 vCPUs (AMD EPYC, Intel Xeon)."]}